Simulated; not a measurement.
{"formula": "Zn2SiO4", "space_group": "I-42m", "property": "lattice thermal conductivity", "of": {"temperature_K": 300}, "method": {"name": "the phonons' Boltzmann equation with three-phonon, four-phonon and isotope scattering, and wave-like tunnelling between branches, on forces from r²SCAN", "program": "The DFT code, phono3py 4.13 and FourPhonon 1.3, with our own scripts for the force constants", "known_error": "In our test of r²SCAN near 300 K on 44 crystals that are bonded in three dimensions, it lay typically 13% above single crystals' measured values and 50% above polycrystals', and one in ten was off by a factor of 2."}, "notes": ["The conductivity is a mean over directions, for the perfect lattice as it is at 0 K, whether or not that survives to this temperature.", "The force constants were fitted to the forces in 148 randomly displaced supercells, with Born charges found by perturbation theory with r²SCAN.", "The strongest bonds set the cubic forces' share, which says little of a loosely held atom.", "The carriers' medians are weighted by the heat that each mode carries, and that of the free path needn't be the product of the other two. These medians follow whichever modes still carry the heat, so more scattering can raise them.", "Branches are counted from the lowest at each wavevector.", "The phonons' mesh has 1,694 wavevectors, and a listed mode's share of the heat is that of all its equivalent wavevectors together. The modes nearest Γ also stand for the longer waves that the mesh misses, so their shares, and those of the lowest frequencies, depend on the mesh.", "Tunnelling between branches is in the conductivity, and is left out of the shares of the heat and of the medians.", "The grains' walls are taken to scatter every phonon. The values by axis within one grain include tunnelling.", "The crystal is taken as perfectly ordered, and any mixing of its elements on one kind of site, as in a solid solution, would usually lower the conductivity, and greatly if their masses differ widely.", "Wavevectors q are in the reciprocal axes of the conventional cell.", "The remaining notes are on the crystal's structure and ground state.", "The gap in r²SCAN is typically 20 to 30% too narrow, by our tests."], "caution": "The crystal's structure or ground state is in some doubt; see the notes after the results.", "values": {"conductivity_W_per_m_K": 20, "conductivity_by_axis_W_per_m_K": {"a": 18, "b": 18, "c": 24}, "isotopically_pure_conductivity_W_per_m_K": 21, "conductivity_in_100_nm_grains_W_per_m_K": 8.7, "conductivity_by_axis_within_one_100_nm_grain_W_per_m_K": {"a": 7.9, "b": 7.9, "c": 10}, "frequency_below_which_heat_is_carried_in_100_nm_grains_cm-1": {"50%": 84, "90%": 151}, "percent_of_heat_by_the_lowest_three_branches_in_100_nm_grains": 86, "lattice_thermal_diffusivity_mm2_per_s": 8.3, "isochoric_heat_capacity_MJ_per_m3_K": 2.37, "heat_carriers": {"median_free_path_nm": 120, "median_speed_km_per_s": 3.2, "median_lifetime_ps": 34, "percent_of_heat_capacity_that_carries_half_the_heat": 0.86}, "frequency_below_which_heat_is_carried_cm-1": {"50%": 57, "90%": 116}, "percent_of_heat_by_frequency_cm-1": {"0 to 20": 5, "20 to 40": 28, "40 to 60": 22, "60 to 80": 13, "80 to 100": 15, "100 to 120": 8, "120 to 140": 3, "140 to 160": 2, "over 160": 4}, "percent_of_heat_by_branch": {"1": 34, "2": 37, "3": 22, "4": 3, "5": 1, "6": 0, "7 to 21": 2}, "modes_that_carry_the_most_heat": [{"branch": 2, "at": "q = (1/11, 0, 0)", "equivalent_wavevectors": 4, "frequency_cm-1": 23, "speed_km_per_s": 3.5, "lifetime_ps": 360, "percent_of_heat": 4.9}, {"branch": 2, "at": "q = (1/11, 0, 1/7)", "equivalent_wavevectors": 8, "frequency_cm-1": 34, "speed_km_per_s": 3.8, "lifetime_ps": 160, "percent_of_heat": 4.2}, {"branch": 3, "at": "q = (1/11, 0, 1/7)", "equivalent_wavevectors": 8, "frequency_cm-1": 57, "speed_km_per_s": 6.2, "lifetime_ps": 49, "percent_of_heat": 3.4}, {"branch": 1, "at": "q = (1/11, 0, 0)", "equivalent_wavevectors": 4, "frequency_cm-1": 18, "speed_km_per_s": 2.8, "lifetime_ps": 340, "percent_of_heat": 3.0}, {"branch": 1, "at": "q = (0, 0, 1/7)", "equivalent_wavevectors": 2, "frequency_cm-1": 23, "speed_km_per_s": 3.6, "lifetime_ps": 390, "percent_of_heat": 2.6}, {"branch": 2, "at": "q = (0, 0, 1/7)", "equivalent_wavevectors": 2, "frequency_cm-1": 23, "speed_km_per_s": 3.6, "lifetime_ps": 390, "percent_of_heat": 2.6}, {"branch": 1, "at": "q = (1/11, 1/11, 1/7)", "equivalent_wavevectors": 8, "frequency_cm-1": 28, "speed_km_per_s": 2.9, "lifetime_ps": 150, "percent_of_heat": 2.0}, {"branch": 3, "at": "q = (1/11, 0, 0)", "equivalent_wavevectors": 4, "frequency_cm-1": 37, "speed_km_per_s": 5.7, "lifetime_ps": 54, "percent_of_heat": 1.9}], "heat_capacity_weighted_anharmonic_linewidth_percent_of_frequency": 1.3, "cubic_forces_at_classical_thermal_displacements_percent_of_harmonic": 15, "four_phonon_percent_of_heat_carrying_phonons_scattering": 9, "tunnelling_percent_of_conductivity": 1}, "structure": {"cell": {"a": 4.727, "c": 7.692}, "sites": [["Zn", "4d", 0, 0.5, 0.25], ["Si", "2a", 0, 0, 0], ["O", "8i", 0.2, 0.2, 0.1215]], "relaxed_in": "r²SCAN", "starting_structure": "a calculated one from the Alexandria database"}, "ground_state": {"method": "r²SCAN", "program": "dft", "energy_above_hull_meV_per_atom": 30, "magnetic_order": "none"}, "notes_on_the_results": {"notes": ["The conductivity would be 10% higher without four-phonon scattering, and 1% lower in the relaxation-time approximation.", "Our own correction for the longest sound waves, which phono3py's mesh samples poorly, gives 13% of the conductivity.", "By the fitted force constants, the lowest optical mode at Γ is 144 cm⁻¹, moving the atoms mostly along c, with 98% of its kinetic energy on Zn; and the lowest mode of the waves that double the cell, at q = (1/2, 0, 1/2), is 68 cm⁻¹, moving the atoms mostly along c, with 69% of its kinetic energy on Zn, 20% on O and 11% on Si. A mode can be low because its atoms are heavy, so these shares needn't show which atom is held most loosely.", "A separate calculation of its harmonic spectrum, by frozen waves, found no imaginary mode at its own wavevectors.", "The remaining notes are on the crystal's structure and ground state.", "The crystal lies 30 meV per atom above another structure of this formula, a measured one (COD 9007627) in space group R-3."]}, "run_times": {"this_property": ["Drawing of randomly displaced supercells: 2 s on 4 vCPUs (Intel Xeon).", "r²SCAN single point, 152 runs: from 5 s (21 atoms, 9 k-points) to 19 s (35 atoms, 12 k-points) on 4 vCPUs (AMD EPYC), summing to 28 min.", "r²SCAN DFPT permittivity and Born charges with their ground state (7 atoms, 5×5×5 k-mesh, further k-points of its own for the field's response): 12 s on 4 vCPUs (AMD EPYC).", "phono3py and FourPhonon, phonon Boltzmann transport with three-phonon scattering and randomly sampled four-phonon processes, after a fit of force constants to given forces (7 atoms, 1,694 three-phonon q-points): 4.4 min on 16 vCPUs (AMD EPYC).", "Together these used 3.1 vCPU-hours."]}}